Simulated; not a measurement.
{"formula": "Ca5MnSe6", "space_group": "C2/m", "property": "electronic permittivity and Born charges", "method": {"name": "HSE06 perturbation theory, with the ions held, on the structure from r²SCAN+rVV10, in its magnetic order", "program": "dft", "known_error": "In our tests of HSE06 on 15 magnetic insulators, beside four in which it gave no value or didn't finish, the electronic permittivity was typically 6% from the measured one, and no crystal's mean error was much over 10%, except in two compounds of Eu, whose values were 20 and 51% too high."}, "notes": ["The indices and the reflectance, at normal incidence, hold well below the gap and above the vibrations, and the polarisability is by Clausius and Mossotti's relation. A single permittivity is a mean over directions, and the single index and the reflectance follow from the mean electronic permittivity. The principal indices are listed lowest first, and the birefringence is their spread.", "Tensors have x along a and y in the plane of a and b, and a Born tensor is that of the atom at its site's listed position, with a row for each direction of the field. An element's sites are numbered in the structure's order.", "The structure's stability wasn't tested in HSE06.", "The remaining notes are on the crystal's structure and ground state.", "Without a U, the gap in r²SCAN+rVV10 of a compound with moments on an open d shell can be several times too narrow.", "r²SCAN+rVV10 can choose the wrong magnetic order, or give one to a crystal that really has none."], "structure": {"cell": {"a": 7.141, "b": 12.372, "c": 7.139, "beta": 109.48}, "sites": [["Ca", "2a", 0, 0, 0], ["Ca", "4g", 0, 0.3321, 0], ["Ca", "4h", 0, 0.1663, 0.5], ["Mn", "2d", 0, 0.5, 0.5], ["Se", "4i", 0.2598, 0, 0.742], ["Se", "8j", 0.2421, 0.3389, 0.7432]], "relaxed_in": "r²SCAN+rVV10", "starting_structure": "a calculated one from the Alexandria database"}, "values": {"electronic_permittivity": 5.37, "refractive_index": 2.32, "principal_refractive_indices": [2.316, 2.317, 2.318], "birefringence": 0.002, "reflectance_below_the_gap": 0.158, "electronic_polarisability_Å3_per_formula_unit": 42.1, "electronic_permittivity_tensor": [[5.37, 0, 0], [0, 5.37, 0], [0, 0, 5.37]], "born_charges_e": [{"site": "Ca1", "mean": 2.35, "tensor": [[2.45, 0, 0.04], [0, 2.14, 0], [0.02, 0, 2.47]]}, {"site": "Ca2", "mean": 2.35, "tensor": [[2.21, 0, -0.02], [0, 2.37, 0], [-0.02, 0, 2.47]]}, {"site": "Ca3", "mean": 2.29, "tensor": [[2.38, 0, 0.01], [0, 2.38, 0], [-0.01, 0, 2.11]]}, {"site": "Mn", "mean": 2.61, "tensor": [[2.61, 0, -0.01], [0, 2.6, 0], [0, 0, 2.62]]}, {"site": "Se1", "mean": -2.37, "tensor": [[-2.45, 0, 0.13], [0, -2.3, 0], [0.13, 0, -2.36]]}, {"site": "Se2", "mean": -2.38, "tensor": [[-2.34, 0.07, -0.06], [0.05, -2.41, 0.11], [-0.06, 0.11, -2.38]]}]}, "ground_state": {"method": "r²SCAN+rVV10", "program": "dft", "energy_above_hull_meV_per_atom": 33, "magnetic_order": "antiferromagnetic"}, "notes_on_the_results": {"notes": ["The remaining notes are on the crystal's structure and ground state.", "The spins lie 7.1 Å or more apart and hardly couple, so they would be paramagnetic at all but the lowest temperatures."]}, "run_times": {"this_property": ["HSE06 single point (24 atoms, 12 k-points, spin-polarised): 55 s on 16 vCPUs (AMD EPYC).", "HSE06 DFPT permittivity and Born charges with their ground state (24 atoms, 12 k-points, further k-points of its own for the field's response, spin-polarised): 19 min on 32 vCPUs (AMD EPYC).", "Together these used 11 vCPU-hours."]}}